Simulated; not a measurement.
{"fragment": "Ru(acac)2(CO)2", "formula": "RuC12H14O6", "covered_by": "C2H5*, 7 in the cell, or 4.4 a nm²", "abbreviations": {"acac": "acetylacetonate, C5H7O2"}, "face": "Ru(0001)", "about": "Part of a network of reactions for the thermal atomic layer deposition of Ru on itself. The slab was cut from the crystal at rev-vdW-DF2's lattice (a = 2.711, c = 4.276 Å), and is 6.4 Å thick, with its lowest 50% of atoms held. In rev-vdW-DF2's tests of this slab with Cl, CO and an adatom, a finer k-mesh than the energies' moved an energy of adsorption by up to 0.01 eV (0.5%), a wider cell (where the site was the same) by 0.01 eV (0.6%), and more held layers by 0.07 eV (3.3%), where the percentages are of those energies' mean size.", "method": "Plane-wave PAW DFT in our DFT code. rev-vdW-DF2 made the structures and vibrations, from starts that learned potentials proposed, and r²SCAN+rVV10, optB88-vdW and RPBE are single points on those structures. optB88-vdW is close kin to rev-vdW-DF2, so their agreement shows little. RPBE has no dispersion, so it binds large fragments too weakly, to the slab and to each other. A star marks what is adsorbed. Energies are electronic, with no zero-point energy unless they say so. PET-MAD ran with D3 dispersion. The slab is Ru100, with its lowest 50 atoms held, in a cell of 1.59 nm² by 30 Å, with a dipole correction. Its k-mesh is 2×2 shifted for structures and 3×3 shifted for energies, which are extrapolated from a Gaussian smearing of 0.2 eV. Each energy had a search for lower electronic states. rev-vdW-DF2's also tested for a magnet, and the other methods have spin only where it found one. In a bond or a structure the slab's atoms are marked (s) and the layer's (l), and z is from the slab's highest atom under the layer alone. Atoms count as bonded within 1.22 times the sum of their covalent radii plus 0.1 Å, and hollows of different stacking aren't told apart. Wavenumbers are with the slab held still, so by the reduced mass the stretch of a bond to one of its atoms is too low, by up to about half where that atom is much the lighter. The layer is held still too, so the stretch of a heavy atom's bond to one of its light atoms can be several times too low. The layer's copies are spectators, and whatever the equation names is added to them. Every structure has that same count, which stay whole on the slab but are arranged anew, and its energy is taken against the layer alone, as its own search arranged it, which needn't be the lowest way. What is added can squeeze the spectators into the rest of a small cell, which can cost more than on a wide face at this coverage. Only a metal atom that is added, bare or in a complex, may bond to spectators, and not if one of its ligands is their like. Any other bond to one counts as another species, and so as another step. Whether such a layer would form, or last at a process's temperature, isn't tested here.", "the_layer_alone_in_rev-vdW-DF2": {"copies_by_their_bonds": {"C to 3 Ru; H to 1 Ru (×2)": 6, "C to 2 Ru; H to 1 Ru": 1}}, "known_errors": ["Against 9 binding energies of H, O and small molecules on Ru, Rh and Ir, derived from measurements, the mean absolute error was 0.33 eV (29% of the mean size) in rev-vdW-DF2, 0.49 (43%) in r²SCAN+rVV10, 0.33 (29%) in optB88-vdW and 0.29 (25%) in RPBE. In rev-vdW-DF2, all of them were too strong. RPBE's error is mostly that of NH₃ and two alkanes, which it binds too weakly or not at all. In rev-vdW-DF2, 7 differences between them of over 0.2 eV (0.61 on average) were 25% off, and 100% had the right sign. So rev-vdW-DF2 missed our pass mark (0.2 eV and 25%, with differences under 50% off and 85% right in sign). Trends between faces are barely tested. No measured case had a halogen, a precursor or a large ligand, or was on Mo or a compound.", "In all 26 whole reactions that were checked against tabulated enthalpies (of metal halides, carbonyls and RuO₄), all four methods put the way from the gaseous precursor to the film too far uphill, by a mean 1.6 to 1.9 eV a molecule (47% to 57% of the mean size). Their spread doesn't show this error, and how it's shared among the steps is unknown.", "That check is of clean faces. Among spectators only two values were checked, water's binding among O on Ru and CO's barrier to burning among O on Rh (with 0.44 of a layer, against the measured 0.5), and the mean absolute error was 0.18 eV (20% of the mean size) in rev-vdW-DF2, 0.33 (37%) in r²SCAN+rVV10, 0.18 (21%) in optB88-vdW and 0.27 (30%) in RPBE. These are too few for a pass.", "A lower arrangement may exist. A fragment that is no step's reactant has seldom had such a start.", "Of 161 random states and tops on covered faces, a search twice as long from another seed found one lower by over 0.1 eV for 29 (18%), by 1.12 eV at most, and only a higher one for 25. It found one for 1 of the 2 that had none.", "In 14 random cases with no spin in the narrower cells, VASP's r²SCAN+rVV10 gave the saddles' heights over their two ends within 0.008 eV of this program's on average (1.0% of their mean size), and 0.04 eV at worst."], "search": "The learned potential PET-MAD relaxed 56 starts, and then 32 changes to the lowest. The starts brought the free molecule down onto the layer or into a hole in it, or took its poses from the clean face, so a lower form may lie behind a barrier. Another learned potential relaxed the lowest again. DFT relaxed 6 of the proposed structures.", "reaction": "Ru(acac)2(CO)2(g) → Ru(acac)2(CO)2*", "its_energy_eV": {"covered": {"rev-vdW-DF2": -1.41, "r²SCAN+rVV10": -2.08, "optB88-vdW": -1.74, "RPBE": 3.28, "range": "5.36 eV, 252% of their mean size (0.67 eV without RPBE)", "signs": "differ, but only by RPBE's"}, "clean": {"rev-vdW-DF2": -2.88, "r²SCAN+rVV10": -3.7, "optB88-vdW": -2.76, "RPBE": 0.52}}, "rise_from_the_clean_face_eV": {"rev-vdW-DF2": 1.47, "optB88-vdW": 1.03, "RPBE": 2.76, "signs": "agree"}, "in_rev-vdW-DF2": {"bonded": "Ru to 1 Ru; C to 1 Ru (×4); O to 1 Ru (×3)", "bonded_on_the_clean_face": "Ru to 1 Ru; O to 1 Ru (×3); C to 1 Ru (×2); H to 1 Ru; C to 2 Ru", "bonds_to_the_slab_Å": {"Ru1–Ru(s)": [2.99], "C6–Ru(s)": [2.31], "O7–Ru(s)": [2.08], "C8–Ru(s)": [2.22], "C10–Ru(s)": [2.28], "O15–Ru(s)": [2.08], "C32–Ru(s)": [1.91], "O33–Ru(s)": [2.27]}, "own_bonds_Å": {"C2–C6": 1.5, "Ru1–O7": 2.1, "C6–O7": 1.39, "C6–C8": 1.43, "C8–C10": 1.47, "C10–C11": 1.52, "Ru1–O15": 2.15, "C10–O15": 1.41, "C16–C20": 1.51, "Ru1–O21": 2.09, "C20–O21": 1.28, "C20–C22": 1.4, "C22–C24": 1.41, "C24–C25": 1.51, "Ru1–O29": 2.08, "C24–O29": 1.28, "Ru1–C30": 1.83, "C30–O31": 1.17, "Ru1–C32": 2.1, "C32–O33": 1.24}, "bader_charge_e": -1.38, "bader_charges_e": {"Ru1": 1.24, "C2": 0.03, "C6": 0.43, "O7": -1.03, "C8": -0.1, "C10": 0.39, "C11": 0.03, "O15": -1.04, "C16": 0.02, "C20": 0.75, "O21": -1.09, "C22": -0.06, "C24": 0.76, "C25": 0.01, "O29": -1.07, "C30": 0.91, "O31": -1.14, "C32": 0.5, "O33": -1.11}, "work_function_eV": {"the_layer_alone": 3.65, "with_it": 3.46}, "wavenumbers_cm-1": "42 56 67 81 87 95 97 106 116 117 128 158 167 169 184 193 205 219 233 240 248 255 271 281 296 304 321 362 365 377 385 418 423 431 458 486 525 538 551 554 570 581 591 636 648 662 667 770 790 817 845 925 928 932 978 987 1000 1002 1008 1014 1016 1033 1136 1183 1184 1245 1257 1322 1342 1346 1348 1369 1397 1405 1412 1417 1420 1422 1429 1435 1450 1459 1511 1550 1928 2766 2893 2935 2947 2950 2983 3004 3014 3036 3042 3045 3050 3100 3108", "to_the_nearest_spectators_Å": ["H4–H(l) 1.85", "H12–H(l) 2.02", "O33–H(l) 2.20"]}, "run_times": ["a search for a fragment's layers with the learned potential PET-MAD (226 atoms): 10,704 s on 16 vCPUs (Intel Xeon).", "anneals by molecular dynamics, and relaxations with a learned potential, and not DFT (149 atoms): 93 s on one shared H100.", "relaxations with a learned potential, and not DFT, 2 runs (149 to 182 atoms): 4 to 5 s each on one shared H100.", "rev-vdW-DF2 relaxation of a slab in our DFT code, 11 runs (149 to 182 atoms): 205 to 1,886 s each on 16 vCPUs (AMD EPYC, Intel Xeon).", "rev-vdW-DF2 single point on a slab in our DFT code, with a search for lower electronic states, 2 runs (149 atoms): 99 to 1,358 s each on 16 vCPUs (Intel Xeon).", "a search for a fragment's poses with the learned potential PET-MAD (133 atoms): 1,183 s on 16 vCPUs (AMD EPYC).", "a search for a fragment's poses among spectators with the learned potential PET-MAD (182 atoms): 1,578 s on 16 vCPUs (Intel Xeon).", "a run of our DFT code that needed more memory, 2 runs (149 to 182 atoms): 329 to 387 s each on 16 vCPUs (AMD EPYC, Intel Xeon).", "rev-vdW-DF2 single point on a slab in our DFT code, with a search for lower electronic states, 2 runs (149 to 182 atoms): 650 to 685 s each on 32 vCPUs (AMD EPYC, Intel Xeon).", "r²SCAN+rVV10 single point on a slab in our DFT code, with a search for lower electronic states, 2 runs (149 to 182 atoms): 448 to 652 s each on 16 vCPUs (AMD EPYC).", "optB88-vdW single point on a slab in our DFT code, with a search for lower electronic states, 2 runs (149 to 182 atoms): 194 to 433 s each on 16 vCPUs (Intel Xeon).", "RPBE single point on a slab in our DFT code, with a search for lower electronic states, 2 runs (149 to 182 atoms): 163 to 358 s each on 16 vCPUs (Intel Xeon).", "rev-vdW-DF2 force constants of an adsorbate by finite differences in our DFT code, 6 runs (182 atoms): 1,395 to 3,161 s each on 16 vCPUs (AMD EPYC, Intel Xeon)."]}